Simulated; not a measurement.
{"formula": "SrLa5Zn6", "space_group": "Cmmm", "property": "orbital make-up of the electronic states", "method": {"name": "r²SCAN, with Löwdin's projections of the states", "program": "our DFT code", "known_error": "In our tests on 61 crystals, our DFT code and VASP agreed within 0.05 eV on a centre and 1 point on a share nine times in ten, but another choice of orbitals often changes a share by 10 to 60% of itself, and typically moves a centre by 0.1 eV, or by 0.3 for an early metal's d and 0.7 for a metal's p."}, "notes": ["Our DFT code projects the states on free atoms' orbitals, made orthogonal by Löwdin's method, and our own script averages over energy, so counts and shares are approximate.", "A shell's centre is the mean energy of the middle 80% of its filled states, over all its element's atoms, and its marks are the means around their 10% and 90% points. Its count includes its share of the bonds, so a formally empty shell has one too.", "In our tests against measurement (in arXiv:1505.05245 and arXiv:2007.11150), r²SCAN put the d states of Zn and Cd 1.6 to 3.2 eV too high.", "Energies are from the Fermi level, and states are counted down to −12 eV, or −17 for La 5d and Zn 3d. A shell may have gaps between its marks, so its centre is a mean and needn't be a level. Weight in a distant band can pull a mark far out, and the centre too.", "Densities of states are of both spins, and are converged to about 5%, except beside narrow peaks and in dips. Those at the Fermi level are averaged over about 0.1 eV, so beside a steep edge they take in its tail.", "The rest of the states lies in shells that aren't named, such as most elements' outer s, or in no orbital, as between the atoms. Most metals' empty p shells aren't projected on, so their neighbours' counts and shares take in part of that weight.", "The empty d shell of Sr is projected on for the shares, and not for the counts.", "The d shells of Sr and La are wide enough to take in part of the neighbours' states, so their weight in the filled states and at the Fermi level can be too high.", "The f shell of La is empty in the free atom, so its count is mixed in from other states, and its weight in the filled states and at the Fermi level depends much on the projection."], "caution": "The crystal's structure or ground state is in some doubt; see the notes after the results.", "values": {"filled_shells": {"La 5d": {"electrons_per_atom": 2.7, "centre_eV": -1.58, "lower_mark_eV": -4.3, "upper_mark_eV": -0.2}, "La 4f": {"electrons_per_atom": 0.2, "centre_eV": -0.92, "lower_mark_eV": -3.8, "upper_mark_eV": -0.1}, "Zn 3d": {"electrons_per_atom": 9.9, "centre_eV": -7.21, "lower_mark_eV": -7.3, "upper_mark_eV": -7.1}}, "states_at_the_fermi_level_per_eV_per_atom": 0.91, "mean_states_per_eV_per_atom_in_ranges_from_the_fermi_level": {"−1.5 to 0 eV": 0.79, "−0.3 to 0 eV": 0.78, "0 to 0.3 eV": 1.02, "0 to 1.5 eV": 0.97}, "shares_at_the_fermi_level_percent": {"La 5d": 66, "Sr 4d": 7, "La 4f": 7, "Zn 3d": 1, "the rest": 20}, "states_at_the_fermi_level_per_eV_per_atom_of_its_element": {"Sr 4d": 0.72, "La 5d": 1.44, "La 4f": 0.14, "Zn 3d": 0.017}}, "structure": {"cell": {"a": 5.342, "b": 16.015, "c": 7.529}, "sites": [["Sr", "2a", 0, 0, 0], ["La", "2d", 0, 0, 0.5], ["La", "4i", 0, 0.3362, 0], ["La", "4j", 0, 0.3322, 0.5], ["Zn", "4l", 0, 0.5, 0.2613], ["Zn", "8n", 0, 0.1706, 0.2501]], "relaxed_in": "r²SCAN", "starting_structure": "a calculated one from the Alexandria database"}, "ground_state": {"method": "r²SCAN", "program": "our DFT code", "energy_above_hull_meV_per_atom": 22, "magnetic_order": "ferromagnetic", "kind_of_order_is_decided_in_this_method": false}, "notes_on_the_results": {"notes": ["Within 1.5 eV of the Fermi level the density of states, per eV and atom and averaged over about 0.1 eV, is highest (1.86) at the upper end of that range. Within 1.5 eV of the Fermi level it is lowest (0.35) at +0.75 eV.", "The remaining notes are on the crystal's structure and ground state.", "The magnetic order is undecided, since the lowest states are too close to rank with confidence. DFT often gives a metal weak moments that the real one lacks, so this one's may not be real."]}, "run_times": {"this_property": ["Our DFT code, r²SCAN single point with density of states, 4 runs (12 atoms, 1,521-point k-mesh for the density of states, spin-polarised): from 2.4 min (245 k-points) to 3.6 min (847 k-points) on 16 vCPUs (AMD EPYC), summing to 12 min.", "Of these, the runs added for the analysis of the shells (methods run: r²SCAN) used 97 vCPU-minutes.", "Of these, the runs added for the analysis of the Fermi level (methods run: r²SCAN) used 97 vCPU-minutes.", "A calculation may also rest on runs that weren't added for it."]}}